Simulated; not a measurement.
{"formula": "Li2HfF6", "space_group": "P-31m", "property": "point defect", "of": {"defect": "interstitial F"}, "method": {"name": "HSE06 supercell at one k-point, with the atoms held where r²SCAN left them after a search in PBEsol, and corrected for its size", "program": "VASP 6.6.1, with our DFT code for the band gap and the permittivities, and pydefect 0.10.1 for the correction"}, "notes": ["Charges from +3 to −1 were calculated, in a supercell of 72 atoms whose images lie 9.9 Å apart. There, at one mean-value k-point, away from Γ, VASP relaxed 21 defect structures with PBEsol, and then, with r²SCAN, the best at each charge that the defect held. A relaxation stops, often at its first step in the second functional, once it is predicted to gain under 4 meV more in the first or 8 meV in the second, and that gain is counted. One that runs out of steps may have up to 50 meV left. The size correction (after Kumagai and Oba) uses a static permittivity of 7.9 to 9.8 by axis.", "Each charge's spin was chosen at a k-point that splits degenerate levels, and in PBEsol unless another came close there, so a higher one may be the true one. Only its likeliest places were calculated, so a lower one may have been missed. Only the nearest neighbours are listed, so longer bonds may be left out.", "The remaining notes are on the crystal's structure and ground state.", "The gap of a halide in r²SCAN is typically 25 to 35% too narrow, by our tests."], "caution": "Some of these results are doubtful; see the notes after them.", "values": {"host_band_gap_eV": 9.9, "stable_charges": [1, 0, -1], "transition_levels": [{"charges": "+1/0", "above_valence_band_eV": 1.4, "below_conduction_band_eV": 8.5}, {"charges": "0/-1", "above_valence_band_eV": 2.66, "below_conduction_band_eV": 7.24}]}, "structure": {"cell": {"a": 4.942, "c": 4.62}, "sites": [["Li", "2c", "1/3", "2/3", 0], ["Hf", "1b", 0, 0, 0.5], ["F", "6k", 0.3293, 0, 0.2442]], "relaxed_in": "r²SCAN", "starting_structure": "a measured one from the Crystallography Open Database"}, "ground_state": {"method": "r²SCAN", "program": "our DFT code", "energy_above_hull_meV_per_atom": 0, "magnetic_order": "none"}, "notes_on_the_results": {"notes": ["VASP then ran HSE06 on four of the defect's structures and on the perfect cell, with the atoms held. Those are the states that were stable in r²SCAN or might become so, and the hybrid hasn't tested any other charge. The valence-band top is the perfect cell's highest level, moved by r²SCAN's step from its k-point to the true top, and the gap of 9.9 eV is HSE06's by our DFT code. These values leave out spin–orbit coupling, which narrows the ground state's gap by 0.08 eV.", "As the Fermi level rises through the gap, the defect's charge goes from +1 to 0, then −1. (+1/0) lies 1.40 eV above the valence-band top and 8.50 eV below the conduction-band bottom. (0/−1) lies 2.66 eV above the valence-band top and 7.24 eV below the conduction-band bottom.", "Counting from the valence-band top, the study from r²SCAN's energies, in the same gap, has (+2/+1) at 0.14 eV; (+1/0) at 1.50 eV; (0/−1) at 2.81 eV.", "At a charge of −1, it has 2 Hf at 2.12 to 2.36 Å, 4 F at 2.29 to 2.49 Å and 2 Li at 2.43 Å, and one F atom has moved 1.3 Å away from it. At a charge of 0, with one unpaired electron and 77% of the atoms' spin on two F, it has 2 F at 1.97 to 2.00 Å and 1 Hf at 2.32 Å. At a charge of +1, it has 2 F at 1.70 Å and 1 Li at 1.97 Å.", "At a charge of +1, HSE06 leaves a force of 0.8 eV/Å, net of any in the perfect cell, on an atom, so that state might gain up to some tenths of an eV by relaxing.", "In the study in r²SCAN, the last hole at a charge of +1 is bound hardly more deeply, if at all, than one that traps itself in the perfect crystal, which gains 2.02 eV with its self-interaction avoided. So it may belong or pass to the host, and that charge may not be stable. HSE06 often makes so wide a gap too narrow, by a few tenths of an eV or, in the widest, by over 2 eV, so levels may lie further from one edge or both than is given, and one just inside the true gap may be missed.", "The remaining notes are on the crystal's structure and ground state.", "Learned potentials relaxed some other structures of this formula and put them higher, and DFT didn't calculate them, so one may still be lower."], "on_the_method": {"known_error": "This sort of defect wasn't checked systematically, but donors' levels deeper than 0.1 eV were 0.3 eV from measured ones on average, and anion vacancies' 0.5 eV."}}, "run_times": {"this_property": ["Our DFT code, r²SCAN single point (9 atoms, 5×5×5 k-mesh): 7 s on 4 vCPUs (Intel Xeon).", "Our DFT code, HSE06 single point with band energies (9 atoms, 4×4×4 k-mesh, bands at 2 k-points): 8 s on 16 vCPUs (AMD EPYC).", "Our DFT code, r²SCAN single point with band energies (9 atoms, 252 k-points, bands at 4 k-points): 10 s on 4 vCPUs (Intel Xeon).", "Our DFT code, r²SCAN DFPT Γ-point phonons, permittivity and Born charges with their ground state (9 atoms, 5×5×5 k-mesh, further k-points of its own for the field's response): 13 s on 16 vCPUs (Intel Xeon).", "pydefect, finite-size charge corrections, 27 runs: 2 to 4 s each on 4 vCPUs, summing to 65 s.", "Its runs, timed or not, include those on the perfect crystal, and the semilocal search for the defect's structures."]}}